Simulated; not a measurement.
{"material": "amorphous Ta₅₀Zr₃₀La₂₀ oxide", "family": "optical oxide films and glasses", "design": {"base": "Ta", "second": "Zr", "second_percent": 30, "third": "La", "third_percent": 20, "fourth": null, "fourth_percent": 0}, "nominal_atomic_percent": {"La": 6.35, "O": 68.25, "Ta": 15.87, "Zr": 9.52}, "method": "One cell of this glass, which learned potentials quenched from the melt and DFT then relaxed. One cell's values scatter about the glass's. Springs kept the hot anions from pairing. So fast a quench leaves more disorder than a real glass has, and the composition may really crystallise or unmix. VASP then calculated the cells in r²SCAN+rVV10 at one k-point, without spin. A cell counts as relaxed if no force is over 0.15 eV/Å. A learned potential proposes how the ions follow a strain or a field, and directions in which it slides are pinned. That can leave one cell's modulus a fifth too high. The moduli are Voigt's averages, an upper bound. Neighbours are counted within 1.32 times the cation's usual distance to its three nearest anions, and their means are over the cations. The mean bond length averages each kind of bond's median. The formation energy is from the elements' crystals and molecules, whose runs had their own cutoff and k-meshes, with no correction. The electrons' responses are plain r²SCAN's. The spectrum is of independent electrons on a finer mesh, with the empty bands raised by HSE06's shift. Tauc's line is fitted where α is 30,000 to 200,000 per cm, and no gap is given where it ends well below the cells' lowest transitions. The index is at 633 nm, from ε∞ in a finite field, with that spectrum's dispersion.", "check_against_measurements": {"summary": "Against measurements on dense films and bulk glasses of oxides and oxynitrides, this method's mean error, and its root-mean-square error in a change, were: density 1% low and 5% (45 cases); Young's modulus 18% low and 21% (29 cases); index 1% high and 3% (34 cases); dielectric constant κ 3% low and 37% (76 cases); Tauc gap 13% low and 23% (31 cases, and 1 with no value). Over amorphous materials of all sorts, they were 1% high and 2% for 50 bond lengths, and 1% high and 13% for 53 coordination numbers. No formation energy or thermal conductivity was compared.", "properties": {"density": {"bar": "met", "least_change_taken_as_resolved": "12%"}, "Young's modulus": {"bar": "missed, with an error in a change of 21% (23% among films), against a bar of 11% and 64% for predicting no change", "least_change_taken_as_resolved": "26%"}, "refractive index": {"bar": "missed, with an error in a change of 4.1% among films, against a bar of 3.5% and 19% for predicting no change", "least_change_taken_as_resolved": "7%"}, "dielectric constant κ": {"bar": "missed, with an error in a change of 37% (45% among films), against a bar of 15% and 90% for predicting no change", "least_change_taken_as_resolved": "57%"}, "Tauc gap": {"bar": "missed, with an error in a change of 23%, against a bar of 9% and 39% for predicting no change", "least_change_taken_as_resolved": "26%"}, "mean bond length": {"bar": "missed, with an error in a change of 2.7% among films, against a bar of 2% and 22% for predicting no change", "least_change_taken_as_resolved": "4%"}, "mean coordination number": {"bar": "missed, with an error in a change of 13% (15% among films), against a bar of 10% and 69% for predicting no change", "least_change_taken_as_resolved": "17%"}}}, "known_limit": "In the comparison with measurements, five of nine films with much La or Zr had a calculated κ of 1.6 to 1.8 times the measured one, though two of LaLuO₃ had a third too little. So a rise in κ that comes from adding either may not be real.", "atoms_in_the_cell": {"La": 6, "O": 69, "Ta": 16, "Zr": 10}, "density_g_per_cm3": 6.895, "youngs_modulus_gpa": 98.167, "mean_coordination": 6.281, "mean_bond_length_angstrom": 2.152, "formation_energy_ev_per_atom": -3.369, "static_dielectric_constant": 18.727, "refractive_index": 2.099, "tauc_gap_ev": 4.927, "bulk_modulus_gpa": 101.226, "shear_modulus_gpa": 36.674, "electronic_dielectric_constant": 4.251, "hse06_gap_between_levels_at_gamma_ev": 4.863, "failures": [], "structure_from_the_learned_potential": {"cubic_cell_side_angstrom": 11.148, "positions_angstrom": {"La": [[0.24, 3.245, 8.184], [5.902, 0.927, 4.65], [4.246, 10.83, 0.758], [8.041, 6.39, 4.292], [7.664, 4.626, 10.307], [2.336, 6.267, 8.142]], "O": [[4.27, 1.705, 7.274], [6.201, 7.441, 5.975], [5.224, 8.316, 1.205], [8.981, 6.757, 9.626], [7.812, 2.071, 9.458], [0.568, 2.386, 10.299], [8.06, 1.282, 3.571], [8.336, 7.531, 2.227], [4.67, 1.104, 2.574], [2.723, 5.554, 4.145], [0.073, 5.226, 3.662], [4.046, 4.954, 6.701], [4.43, 7.475, 7.8], [3.29, 0.036, 5.152], [7.57, 10.136, 9.357], [9.539, 10.81, 10.47], [6.877, 4.905, 5.759], [5.945, 5.717, 0.532], [0.328, 7.289, 6.815], [1.396, 3.341, 2.772], [6.816, 4.087, 8.04], [2.0, 0.246, 8.71], [7.333, 8.224, 11.013], [2.048, 0.836, 2.843], [3.645, 8.379, 4.936], [0.635, 10.027, 5.798], [10.672, 0.719, 8.225], [5.794, 10.29, 6.163], [9.275, 4.663, 7.704], [9.878, 8.641, 8.265], [1.326, 1.469, 6.489], [6.271, 3.163, 3.403], [8.946, 7.123, 6.466], [0.248, 5.537, 8.799], [2.392, 3.935, 8.903], [6.147, 9.039, 3.387], [6.657, 3.191, 0.885], [0.117, 10.035, 2.822], [1.832, 10.34, 10.915], [10.152, 8.567, 0.165], [10.814, 1.144, 4.385], [7.867, 4.789, 2.366], [6.446, 6.426, 9.11], [5.681, 0.77, 9.981], [9.86, 2.425, 6.36], [3.137, 9.487, 2.568], [3.419, 9.823, 7.458], [9.949, 2.854, 2.545], [3.659, 6.04, 10.189], [3.088, 6.653, 1.959], [5.055, 3.496, 9.778], [7.022, 2.042, 6.551], [1.216, 4.004, 5.926], [6.621, 10.666, 0.887], [3.996, 4.084, 1.873], [9.791, 3.947, 0.167], [1.394, 4.606, 0.66], [4.244, 9.121, 10.098], [5.639, 6.168, 3.342], [10.016, 8.117, 4.325], [1.53, 8.205, 9.106], [9.298, 10.358, 6.153], [3.049, 2.099, 0.553], [8.745, 10.001, 2.248], [8.463, 1.376, 1.017], [9.005, 4.166, 4.827], [11.126, 1.117, 1.087], [0.528, 7.024, 1.973], [3.683, 2.79, 4.439]], "Ta": [[7.587, 0.499, 10.548], [10.604, 0.562, 6.324], [8.897, 8.813, 9.948], [3.193, 2.281, 2.438], [0.069, 3.122, 0.9], [1.576, 5.561, 2.408], [8.081, 3.605, 6.496], [7.882, 2.801, 2.318], [2.896, 0.532, 6.917], [2.621, 9.598, 9.31], [4.838, 8.74, 6.327], [9.98, 6.508, 8.057], [10.287, 8.624, 6.078], [2.978, 4.23, 5.348], [7.109, 8.976, 1.776], [5.813, 4.717, 2.152]], "Zr": [[1.898, 10.331, 3.837], [5.893, 2.199, 8.547], [10.242, 8.381, 2.163], [4.296, 7.821, 3.007], [3.336, 4.022, 10.589], [5.262, 7.285, 10.481], [9.857, 0.513, 2.616], [10.831, 3.415, 4.401], [0.265, 0.379, 10.255], [5.846, 5.894, 7.283]]}}, "structure_relaxed_by_dft": {"cubic_cell_side_angstrom": 11.143, "positions_angstrom": {"La": [[0.222, 3.24, 8.192], [5.843, 0.996, 4.686], [4.244, 10.824, 0.75], [7.972, 6.458, 4.282], [7.665, 4.638, 10.311], [2.328, 6.266, 8.152]], "O": [[4.253, 1.742, 7.244], [6.237, 7.462, 6.035], [5.228, 8.319, 1.208], [9.003, 6.762, 9.629], [7.804, 2.094, 9.486], [0.605, 2.357, 10.292], [8.028, 1.286, 3.574], [8.379, 7.501, 2.171], [4.658, 1.089, 2.575], [2.734, 5.515, 4.14], [0.144, 5.237, 3.686], [4.05, 4.982, 6.71], [4.445, 7.481, 7.849], [3.288, 0.026, 5.161], [7.572, 10.136, 9.317], [9.493, 10.822, 10.476], [6.869, 4.923, 5.757], [5.935, 5.726, 0.54], [0.362, 7.293, 6.826], [1.363, 3.337, 2.711], [6.821, 4.091, 8.04], [1.989, 0.236, 8.704], [7.342, 8.216, 11.001], [2.016, 0.862, 2.868], [3.692, 8.331, 4.968], [0.64, 10.021, 5.792], [10.657, 0.71, 8.237], [5.783, 10.323, 6.181], [9.27, 4.669, 7.718], [9.875, 8.629, 8.241], [1.298, 1.46, 6.48], [6.228, 3.168, 3.405], [8.983, 7.085, 6.431], [0.256, 5.523, 8.8], [2.389, 3.926, 8.876], [6.225, 8.904, 3.413], [6.615, 3.188, 0.899], [0.123, 10.033, 2.809], [1.865, 10.361, 10.92], [10.186, 8.62, 0.132], [10.774, 1.152, 4.396], [7.837, 4.786, 2.385], [6.462, 6.43, 9.121], [5.676, 0.764, 9.952], [9.824, 2.42, 6.378], [3.176, 9.513, 2.609], [3.412, 9.822, 7.464], [9.93, 2.861, 2.536], [3.649, 6.017, 10.19], [3.077, 6.684, 1.971], [5.047, 3.489, 9.755], [7.011, 2.071, 6.547], [1.213, 4.01, 5.942], [6.625, 10.643, 0.873], [3.948, 4.099, 1.868], [9.799, 3.949, 0.126], [1.41, 4.584, 0.616], [4.249, 9.12, 10.097], [5.599, 6.142, 3.359], [10.041, 8.104, 4.288], [1.501, 8.196, 9.144], [9.299, 10.318, 6.147], [3.063, 2.075, 0.548], [8.744, 9.985, 2.242], [8.452, 1.384, 1.028], [9.019, 4.204, 4.828], [11.102, 1.11, 1.078], [0.502, 6.955, 1.886], [3.663, 2.768, 4.427]], "Ta": [[7.579, 0.499, 10.545], [10.581, 0.56, 6.324], [8.891, 8.815, 9.924], [3.192, 2.277, 2.441], [0.068, 3.108, 0.886], [1.604, 5.542, 2.369], [8.094, 3.633, 6.491], [7.865, 2.795, 2.326], [2.88, 0.541, 6.923], [2.616, 9.58, 9.31], [4.857, 8.753, 6.367], [9.998, 6.515, 8.05], [10.295, 8.606, 6.05], [2.987, 4.215, 5.369], [7.13, 8.946, 1.755], [5.786, 4.705, 2.15]], "Zr": [[1.884, 10.343, 3.842], [5.894, 2.199, 8.526], [10.271, 8.364, 2.121], [4.317, 7.834, 3.026], [3.325, 3.992, 10.573], [5.235, 7.274, 10.47], [9.842, 0.505, 2.616], [10.833, 3.451, 4.395], [0.262, 0.359, 10.253], [5.846, 5.888, 7.298]]}}, "run_times": ["melt and quench on the learned potential PET-MAD-S 1.6 (with VASP's single points, to correct its pressure), 6 runs (97 to 101 atoms): 4,905 to 8,848 s each on 4 vCPUs (Intel Xeon).", "r²SCAN+rVV10 relaxation in VASP, 6 runs (97 to 101 atoms): 919 to 4,684 s each on 16 vCPUs (AMD EPYC, Intel Xeon).", "r²SCAN response to a field in VASP, 4 runs (97 to 101 atoms): 2,140 to 3,490 s each on 16 vCPUs (AMD EPYC, Intel Xeon).", "r²SCAN+rVV10 force constants in VASP, 4 runs (97 to 101 atoms): 705 to 1,678 s each on 16 vCPUs (AMD EPYC, Intel Xeon).", "r²SCAN+rVV10 elastic constants in VASP, 6 runs (97 to 101 atoms): 1,112 to 2,166 s each on 16 vCPUs (AMD EPYC, Intel Xeon).", "HSE06 levels in VASP, 4 runs (97 to 101 atoms): 347 to 577 s each on 16 vCPUs (AMD EPYC, Intel Xeon).", "r²SCAN optical spectrum in VASP, 4 runs (97 to 101 atoms): 668 to 1,876 s each on 16 vCPUs (AMD EPYC, Intel Xeon)."]}